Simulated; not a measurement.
{"formula": "ErCo6Ge6", "space_group": "P6/mmm", "property": "phonon-limited electrical resistivity", "method": {"name": "An attempt at harmonic phonons and their coupling to each spin's electrons by linear response in PBEsol, without spin–orbit coupling", "program": "our DFT code", "known_error": "It leaves out magnons and disorder of the spins, and in our tests it gave 0.24 to 0.79 times the measured resistivities of seven magnets that are ordered at 300 K, and Fe's current a polarisation of 21%, against 77% measured in a film (arXiv:2412.20531), but no crystal in those tests has 4f moments."}, "notes": ["It's in PBEsol since we don't run r²SCAN's linear response on magnets.", "The remaining notes are on the crystal's structure and ground state.", "Er is calculated as trivalent, with its 4f electrons held in the core, so their moment and levels are left out. Its PAW file is pslibrary's, regenerated with an added f projector that was set by agreement with VASP.", "r²SCAN puts the magnetic metals Cr, Fe and Co too low in energy beside many of their compounds, so one that has been made can seem unstable, most of all where that element is among its competing phases.", "r²SCAN can give a metal moments that are too large, or that the real one lacks, and can choose the wrong order."], "structure": {"cell": {"a": 5.055, "c": 7.765}, "sites": [["Er", "1a", 0, 0, 0], ["Co", "6i", 0.5, 0, 0.2507], ["Ge", "2c", "1/3", "2/3", 0], ["Ge", "2d", "1/3", "2/3", 0.5], ["Ge", "2e", 0, 0, 0.3447]], "relaxed_in": "r²SCAN", "starting_structure": "a calculated one from the Materials Project"}, "values": {"resistivity_300K_microohm_cm": null}, "ground_state": {"method": "r²SCAN", "program": "our DFT code", "energy_above_hull_meV_per_atom": 67, "magnetic_order_without_4f_moments": "antiferromagnetic"}, "notes_on_the_results": {"notes": ["No value is given. PBEsol loses its moments, so the response would be of another state than the ground state's. Either state may be the real one."]}, "run_times": {"this_property": ["Our DFT code, PBEsol single point (13 atoms, 63 k-points, spin-polarised): 30 s on 4 vCPUs (AMD EPYC).", "Our DFT code, PBEsol single point (13 atoms, 600 k-points, spin-polarised): 2.5 min on 16 vCPUs (Intel Xeon).", "Our DFT code, PBEsol relaxation, 2 runs (13 atoms): 19 s (600 k-points, 2 steps) and 64 s (240 k-points, 7 steps) on 16 vCPUs.", "Together these used 64 vCPU-minutes."]}}